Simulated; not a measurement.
{"formula": "Na2Cd2O3", "space_group": "P2_1/c", "property": "relaxed structure and formation energy", "method": {"name": "r²SCAN", "program": "dft", "known_error": "On oxides and halides in our tests, it missed measured formation enthalpies by 0.07 eV per atom and volumes by 1% on average. Its competing phases and elements may have used any of our builds. Put on one zero, their energies agreed within 0.13 meV per atom in nine of ten, but about one magnetic run in fifty ended in another state."}, "notes": ["A learned potential took the relaxation's first steps, and DFT finished it. No distortion of lower symmetry was looked for, except any that an order of spins or orbitals brings, so the crystal may be unstable against one.", "The hull is built from a list of measured and predicted phases of these elements, in the same method. Most of those were relaxed by a learned potential and then loosely by DFT, which in a few left the potential's cell as it was.", "A label such as O1 counts that element's sites, in the structure's order.", "The formation energy is relative to bcc Na, hcp Cd and O₂ molecules.", "The relaxed crystal is itself among the listed phases, one from the Materials Project.", "The gap of an oxide of Zn, Cd, In or tetravalent Sn in r²SCAN is often half the real one."], "caution": "Some of these results are doubtful; see the notes after them.", "values": {"formation_energy_eV_per_atom": -1.301, "energy_above_hull_meV_per_atom": 26, "cohesive_energy_eV_per_atom": 3.13, "band_gap_eV": 0.65, "gap_is_direct": true, "least_direct_gap_eV": 0.65, "density_g_per_cm3": 4.96, "volume_Å3_per_atom": 15.25, "magnetic_order": "none", "dimensions_of_bonding": 3, "is_polar": false, "nearest_neighbours_Å": {"Cd–O": 2.18, "Na–O": 2.3}, "neighbours": {"Na": "5 O (4 at 2.30 to 2.49 and 1 at 3.10 Å), 1 Cd at 3.00 Å and 1 Na at 3.03 Å", "Cd": "4 O (3 at 2.18 and 1 at 2.30 Å) [CdO₄, with angles of 91 to 130°]", "O1": "2 Cd at 2.18 Å and 4 Na (2 at 2.33 and 2 at 2.35 Å)", "O2": "3 Cd (2 at 2.18 and 1 at 2.30 Å) and 3 Na (1 at 2.30, 1 at 2.49 and 1 at 3.10 Å)"}, "shortest_distances_of_other_pairs_Å": {"Cd–Cd": 3.14}, "lowest_mixture_of_other_formulas": [{"formula": "Na2CdO2", "space_group": "C2/c", "share_of_atoms": 0.714, "formation_energy_eV_per_atom": -1.348, "structure_is_from": "our own calculations"}, {"formula": "CdO", "space_group": "Fm-3m", "share_of_atoms": 0.286, "formation_energy_eV_per_atom": -1.257, "structure_is_from": "the Materials Project"}], "energy_above_that_mixture_meV_per_atom": 21}, "structure": {"cell": {"a": 6.5, "b": 5.999, "c": 6.225, "beta": 118.41}, "sites": [["Na", "4e", 0.0907, 0.1625, 0.3782], ["Cd", "4e", 0.3499, 0.6239, 0.6001], ["O", "2a", 0, 0, 0], ["O", "4e", 0.3132, 0.5444, 0.2224]], "relaxed_in": "r²SCAN", "before_relaxation": {"source": "a calculated one from the Materials Project", "space_group": "P2_1/c", "cell": {"a": 6.515, "b": 5.958, "c": 6.233, "beta": 118.01}, "sites": [["Na", "4e", 0.0906, 0.1638, 0.3755], ["Cd", "4e", 0.3496, 0.626, 0.6002], ["O", "2a", 0, 0, 0], ["O", "4e", 0.3108, 0.5383, 0.2222]]}}, "notes_on_the_results": {"notes": ["With a gap as narrow as this crystal's, r²SCAN can put the wrong valley lowest, as it does in Ge.", "Through its 5 O, Na shares edges with 5 Na and 3 Cd, and corners with 2 Na (Na–O–Na 180°) and 7 Cd. Through its 4 O, Cd shares edges with 3 Na and 1 Cd, and corners with 7 Na and 5 Cd (Cd–O–Cd 101 to 180°).", "The crystal lies 26 meV per atom above another structure of this formula, one from our own calculations in space group I4_1md. That structure has a formation energy of −1.328 eV per atom and 15.3 Å³ per atom, and is listed with 14 atoms in its primitive cell. On its own mesh of k-points, that structure's gap is 1.1 eV in r²SCAN.", "No moments survive from a start with parallel spins.", "The band gap is direct, at Γ."]}, "run_times": {"relaxation_and_ground_state": ["The learned potential PET-MAD, first guess at the structure, which DFT may not use (14 atoms): 12 s on 4 vCPUs (Intel Xeon).", "r²SCAN single point, 2 runs (14 atoms): 12 s (48 k-points, spin-polarised) and 18 s (192 k-points) on 4 vCPUs (AMD EPYC).", "r²SCAN single point (14 atoms, 256 k-points): 12 s on 16 vCPUs (Intel Xeon).", "r²SCAN relaxation (14 atoms, 96 k-points, 6 steps): 13 s on 16 vCPUs (AMD EPYC).", "r²SCAN single point with band energies (14 atoms, 120 k-points, bands at 191 k-points): 14 s on 16 vCPUs (AMD EPYC).", "r²SCAN single point with band energies (14 atoms, 120 k-points, bands at 6 k-points): 12 s on 4 vCPUs (AMD EPYC).", "Together these used 14 vCPU-minutes."]}}